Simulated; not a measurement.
{"formula": "TiAl", "space_group": "P4/mmm", "property": "relaxed structure and ground state", "method": {"name": "vdW-DF2", "program": "VASP 6.6.1", "in_general": "The crystal is relaxed with density functional theory in VASP, a plane-wave PAW code, using vdW-DF2, a nonlocal van der Waals functional, with spin. DFT starts from a learned potential's guess (PET-MAD or PET-OMat) where that lies near the starting structure, and from the starting structure too where the guess goes far. A few collinear magnetic orders are tried wherever a moment survives, and the relaxation keeps the starting symmetry unless such an order lowers it. All this is at 0 K, for perfectly ordered crystals, without zero-point energy, spin–orbit coupling or a Hubbard U. VASP gives the energies, forces and stresses, and our own optimiser moves the atoms and the cell, with the stress corrected for the finite cutoff."}, "structure": {"cell": {"a": 2.846, "c": 4.117}, "sites": [["Ti", "1a", 0, 0, 0], ["Al", "1d", 0.5, 0.5, 0.5]], "relaxed_in": "vdW-DF2", "starting_structure": "a calculated one from the Materials Project", "before_relaxation": {"space_group": "P4/mmm", "cell": {"a": 2.811, "c": 4.066}, "sites": [["Ti", "1a", 0, 0, 0], ["Al", "1d", 0.5, 0.5, 0.5]]}}, "values": {"volume_Å3_per_atom": 16.67, "density_g_per_cm3": 3.73, "formation_energy_eV_per_atom": -0.406, "band_gap_eV": 0.0, "magnetic_order": "none"}, "notes_on_the_results": {"notes": ["Relaxed TiAl: space group P4/mmm, 2 atoms in the primitive cell, 16.67 Å³ per atom, 3.73 g/cm³", "Neighbours: Ti has 4 Ti at 2.85 Å and 8 Al at 2.88 Å [cuboctahedron]. Al has 4 Al at 2.85 Å and 8 Ti at 2.88 Å [cuboctahedron].", "Formation energy: −0.406 eV per atom, from hcp Ti (space group P6_3/mmc) and fcc Al (space group Fm-3m).", "Magnetism: no moments. No lower state came from starting with parallel or opposed spins.", "Band gap (vdW-DF2): none, so it is a metal. The density of states at the Fermi level, averaged over about 0.1 eV, is 0.91 per eV per atom."]}, "run_times": {"this_calculation": ["VASP, vdW-DF2 single point, 9 runs (light settings): from 10 s (2 atoms, 150 k-points, spin-polarised) to 45 s (4 atoms, 600 k-points, spin-polarised) on 16 vCPUs, summing to 3.9 min.", "The learned potential PET-OMat, finite-difference Hessian to precondition DFT's relaxation, 2 runs (2 atoms): 10 to 11 s each on 4 vCPUs (AMD EPYC).", "VASP, vdW-DF2 relaxation, 2 runs (2 atoms): 56 s (1,280 k-points, 4 steps) and 70 s (3,042 k-points, 3 steps) on 16 vCPUs (AMD EPYC).", "VASP, vdW-DF2 single point with band energies (2 atoms, 1,280 k-points, bands at 288 k-points): 29 s on 16 vCPUs (AMD EPYC).", "Together these used 1.7 vCPU-hours."]}}